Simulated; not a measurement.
{"formula": "HfZr4N5", "space_group": "I4/m", "property": "plasma frequency and Fermi velocity", "method": {"name": "r²SCAN", "program": "The DFT code and BoltzTraP2 26.3.1", "known_error": "In our tests on 28 metals, its plasma frequencies missed the measured ones by 13% in the median and were mostly too high, most of all in the magnets Fe and FeSn, at 1.7 and 2.6 times the measured."}, "notes": ["BoltzTraP2 interpolated the bands from 1760 irreducible k-points. The sums over the Fermi surface are at 300 K, without spin–orbit coupling. The plasma frequency is Drude's, unscreened. All electrons are taken to have one mean free path λ, which isn't calculated. Correlations that make electrons heavier are left out."], "structure": {"cell": {"a": 7.237, "c": 4.569}, "sites": [["Hf", "2a", 0, 0, 0], ["Zr", "8h", 0.2002, 0.4019, 0], ["N", "2b", 0, 0, 0.5], ["N", "8h", 0.0984, 0.7056, 0]], "relaxed_in": "r²SCAN", "starting_structure": "a calculated one from the Alexandria database"}, "values": {"plasma_frequency_eV": 7.65, "rms_fermi_velocity_1e5_m_per_s": 9.15, "resistivity_times_mean_free_path_1e-16_ohm_m2": 8.14, "lowest_plasma_frequency_eV": 7.22, "highest_plasma_frequency_eV": 8.46, "resistivity_times_mean_free_path_along_best_axis_1e-16_ohm_m2": 6.95, "resistivity_times_mean_free_path_along_worst_axis_1e-16_ohm_m2": 8.89}, "ground_state": {"method": "r²SCAN", "program": "dft", "energy_above_hull_meV_per_atom": 30, "magnetic_order": "none"}, "notes_on_the_results": {"notes": ["The plasma frequency is 7.22 eV in the ab plane and 8.46 along c, with a root mean square of 7.65.", "The resistivity times λ is 8.89 × 10⁻¹⁶ Ω m² in the ab plane and 6.95 along c, with a harmonic mean of 8.14."]}, "run_times": {"this_property": ["r²SCAN single point with band energies (10 atoms, 360 k-points, bands at 94 k-points): 9 s on 4 vCPUs (AMD EPYC).", "r²SCAN single point with band energies, 6 runs (10 atoms, 360 k-points): from 7 s (bands at 320 k-points) to 31 s (bands at 1,760 k-points) on 16 vCPUs, summing to 85 s.", "BoltzTraP2, band interpolation and Boltzmann transport, 4 runs (10 atoms, 7 bands): from 14 s (94 irreducible k-points) to 25 s (1,760 irreducible k-points) on 4 vCPUs (Intel Xeon), summing to 68 s.", "Together these used 28 vCPU-minutes."]}}